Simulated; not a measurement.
{"formula": "AgPtF6", "space_group": "C2/m", "property": "band gap and magnetic moments under pressure", "method": {"name": "r²SCAN, from cells of slightly less and more volume with the shape and atoms relaxed, at 0 K", "program": "dft", "known_error": "In our tests of r²SCAN on nine mostly stiff crystals without moments, the gap's dE/d ln V was on average 1.0 eV from the measured one and its dE/dP 7 meV per GPa, though a soft crystal's error per GPa can be many times that, and those tests say nothing of a magnet's slopes."}, "notes": ["The slopes leave out spin–orbit coupling, which can change them.", "The remaining notes are on the crystal's structure and ground state.", "r²SCAN can choose the wrong magnetic order, or give one to a crystal that really has none."], "caution": "Some of these results are doubtful; see the notes after them.", "structure": {"cell": {"a": 10.354, "b": 5.65, "c": 5.107, "beta": 127.9}, "sites": [["Ag", "2a", 0, 0, 0], ["Pt", "2d", 0, 0.5, 0.5], ["F", "4i", 0.3031, 0, 0.4629], ["F", "8j", 0.0895, 0.2562, 0.8353]], "relaxed_in": "r²SCAN", "starting_structure": "a calculated one from the Alexandria database"}, "values": {"gap_slope_with_pressure_meV_per_GPa": 69.9, "gap_slope_with_log_volume_eV": -1.91, "least_direct_gap_slope_with_log_volume_eV": -2.39, "log_moment_slope_with_log_volume": 0.07, "hydrostatic_bulk_modulus_GPa": 27.3}, "ground_state": {"method": "r²SCAN", "program": "dft", "energy_above_hull_meV_per_atom": 25, "band_gap_eV": 0.33, "band_gap_with_spin_orbit_eV": 0.26, "magnetic_order": "antiferromagnetic"}, "notes_on_the_results": {"notes": ["With 1% less and more volume (steps of 0.01 in ln V), and the shape and atoms relaxed, in the same magnetic order, the pressure changes by +0.27 and −0.27 GPa, which is a bulk modulus of 27.3 GPa. Each 1% of volume changes a by −0.13%, b by 0.11% and c by 0.65%, and the angles too.", "The r²SCAN gap changes by +19 meV when squeezed and by −20 meV when stretched, so dE/d ln V is −1.91 eV and dE/dP is 69.9 meV per GPa.", "The least direct gap changes by +24 meV when squeezed and by −24 meV when stretched, so its dE/d ln V is −2.39 eV and its dE/dP is 87.5 meV per GPa.", "The integral of the spin density's size, which is 0.13 μB per atom, changes by −0.08% when squeezed and by +0.06% when stretched, so d ln m/d ln V is 0.07.", "Its elastic constants didn't settle whether the structure is mechanically stable, and these results are for it with its symmetry kept.", "The remaining notes are on the crystal's structure and ground state.", "The crystal's relaxation moved far from the starting structure.", "The crystal lies 25 meV per atom above another structure of this formula, one built by analogy with a form of CuPtF₆, in space group P-1.", "Without a U, the gap in r²SCAN of a compound with moments on an open d shell can be several times too narrow."]}, "run_times": {"this_property": ["r²SCAN relaxation in a fixed cell, 9 runs (16 atoms, 180 k-points, spin-polarised): from 16 s (2 steps) to 38 s (4 steps) on 16 vCPUs (Intel Xeon), summing to 3.6 min.", "r²SCAN single point with band energies, 3 runs (16 atoms, 180 k-points, spin-polarised): from 19 s (bands at 70 k-points) to 29 s (bands at 46 k-points) on 16 vCPUs (Intel Xeon), summing to 69 s.", "Together these used 76 vCPU-minutes."]}}